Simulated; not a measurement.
{"formula": "La2Ru2Sn2N", "space_group": "C2/m", "property": "Bader charges", "method": {"name": "r²SCAN, with Bader's analysis of the density", "program": "our DFT code", "known_error": "In our tests on over 100 crystals, our DFT code's and VASP's mean charges of an element differed by 0.01 e in the median, and by about 0.3 e at most, in perchlorates, where our DFT code's match a calculation with all the electrons."}, "notes": ["A Bader charge is not an oxidation state: in a salt it's usually smaller, and in an alloy it also counts how the atoms share the space.", "Our own script averages the atoms' charges, and gives any maximum of the density on a bond between two like atoms of a non-metal or metalloid to those atoms.", "Electrons between the atoms, as in an electride, count as an atom's unless the density has a maximum there.", "The values leave out spin–orbit coupling."], "values": {"mean_charges_e": {"La": 1.51, "Ru": -0.41, "Sn": -0.45, "N": -1.28}, "mean_basin_volumes_Å3": {"La": 22.7, "Ru": 20.7, "Sn": 26.9, "N": 12.0}}, "structure": {"cell": {"a": 11.909, "b": 4.26, "c": 7.614, "beta": 127.8}, "sites": [["La", "4i", 0.4505, 0, 0.7279], ["Ru", "4i", 0.1791, 0, 0.0651], ["Sn", "4i", 0.1657, 0, 0.702], ["N", "2a", 0, 0, 0]], "relaxed_in": "r²SCAN", "starting_structure": "a calculated one from the Alexandria database"}, "ground_state": {"method": "r²SCAN", "program": "our DFT code", "energy_above_hull_meV_per_atom": 74, "magnetic_order": "none"}, "run_times": {"this_property": ["Our DFT code, r²SCAN single point with Bader charges (7 atoms, 576 k-points): 42 s on 4 vCPUs (AMD EPYC)."]}}